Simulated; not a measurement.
{"formula": "GdHICl", "space_group": "P6_3mc", "property": "band gap", "method": {"name": "HSE06, without phonons or spin–orbit coupling, but for the values that name the coupling", "program": "dft", "known_error": "In our tests on ten ionic halides to which it gave 4 to 6 eV, HSE06 was 1.1 to 2.6 eV narrower than the measured band gap."}, "notes": ["Whether the gap is direct is judged in the zone of the magnetic cell, which is 4 times as large as the crystal's primitive cell and folds its bands.", "That is with the moments along c, and is only an estimate, since a magnet's band edges may be other states in the two methods.", "The remaining notes are on the crystal's structure and ground state.", "r²SCAN+rVV10 can choose the wrong magnetic order, or give one to a crystal that really has none."], "caution": "The crystal's structure or ground state is in some doubt; see the notes after the results.", "structure": {"cell": {"a": 3.911, "c": 14.169}, "sites": [["Gd", "2a", 0, 0, 0], ["H", "2b", "1/3", "2/3", 0.0035], ["I", "2b", "1/3", "2/3", 0.6531], ["Cl", "2b", "1/3", "2/3", 0.3804]], "relaxed_in": "r²SCAN+rVV10", "starting_structure": "a calculated one from the Open Quantum Materials Database"}, "values": {"band_gap_eV": 4.3, "gap_type": "indirect", "least_direct_gap_eV": 4.34, "band_gap_with_spin_orbit_eV": 3.87}, "ground_state": {"method": "r²SCAN+rVV10", "program": "dft", "energy_above_hull_meV_per_atom": 12, "band_gap_eV": 2.96, "band_gap_with_spin_orbit_eV": 2.53, "magnetic_order": "antiferromagnetic"}, "notes_on_the_results": {"notes": ["The gap with spin–orbit coupling is HSE06's, less the 0.43 eV that the coupling takes from the gap in r²SCAN+rVV10 on this structure.", "The remaining notes are on the crystal's structure and ground state.", "The ground state's band edges weren't searched for again with spin–orbit coupling, so its gap with that may be too wide."]}, "run_times": {"this_property": ["HSE06 single point with band energies (32 atoms, 12 k-points, bands at 8 k-points, spin-polarised): 4.2 min on 32 vCPUs (Intel Xeon)."]}}